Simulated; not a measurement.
{"formula": "ScPd2In4", "space_group": "P4/mmm", "property": "core-level shift in X-ray photoemission", "of": {"line": "In 3d", "reference": "indium, in space group 139"}, "method": {"name": "r²SCAN without spin–orbit coupling, with a core electron lifted to the Fermi level on one atom in a supercell of 28 atoms, and the valence electrons relaxed (ΔSCF). Our own script subtracts the reference crystal's result", "program": "VASP 6.6.1", "known_error": "In our tests on 43 lines of metals it missed the measured shifts by 0.3 eV on average, and Pd's and Pt's in intermetallics were about 0.6 too high."}, "notes": ["A positive shift is a higher binding energy than the reference's. The initial-state part is from the level's depth in the ground state, and the screening part is positive where the hole is screened less well than in the reference. Satellites, vibrations and surfaces are left out.", "The level's depth is from the crystal's own cell, and the screening part from two runs of the supercell with the same settings, with the hole and without. There the hole's atom is a species of its own, and the others may have softer PAW files.", "The reference was calculated at its measured structure."], "values": {"binding_energy_from_the_fermi_level_eV": 443.77, "binding_energy_shift_eV": -0.13, "initial_state_part_eV": -0.17, "screening_part_eV": 0.04, "counted_from": "the Fermi level", "reference_counted_from": "the Fermi level"}, "structure": {"cell": {"a": 4.548, "c": 6.911}, "sites": [["Sc", "1a", 0, 0, 0], ["Pd", "1b", 0, 0, 0.5], ["Pd", "1c", 0.5, 0.5, 0], ["In", "4i", 0, 0.5, 0.2746]], "relaxed_in": "r²SCAN", "starting_structure": "a calculated one from the Alexandria database"}, "ground_state": {"method": "r²SCAN", "program": "our DFT code", "energy_above_hull_meV_per_atom": 19, "magnetic_order": "none"}, "run_times": {"this_property": ["VASP, r²SCAN ground state with its core levels, 2 runs: 42 s (1 atom, 20×20×20 k-mesh) and 2.3 min (7 atoms, 640 k-points) on 16 vCPUs.", "VASP, r²SCAN ΔSCF core-level binding energy from a ground state and a core-hole run, 2 runs (75 k-points): 4.8 min (27 atoms) and 7.8 min (28 atoms) on 16 vCPUs (AMD EPYC).", "Together these used 4.2 vCPU-hours.", "Its runs, timed or not, include those on its reference."]}}